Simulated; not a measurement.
{"formula": "RbI3", "space_group": "Pnma", "property": "point defect", "of": {"defect": "Rb vacancy"}, "method": {"name": "HSE06 supercell at one k-point, with the atoms held where r²SCAN+rVV10 left them after a search in PBEsol, and corrected for its size", "program": "VASP 6.6.1, with our DFT code for the band gap and the permittivities, and pydefect 0.10.1 for the correction", "known_error": "This sort of defect wasn't checked systematically, but donors' levels deeper than 0.1 eV were 0.3 eV from measured ones on average, and anion vacancies' 0.5 eV; it binds localised holes less deeply than our study in r²SCAN, by up to 2 eV in the widest gaps."}, "notes": ["Charges from +3 to −1 were calculated, in a supercell of 48 atoms whose images lie 9.7 Å apart. There, at one mean-value k-point, away from Γ, VASP relaxed twelve defect structures with PBEsol, and then, with r²SCAN+rVV10, the best at each charge that the defect held. A relaxation stops, often at its first step in the second functional, once it is predicted to gain under 4 meV more in the first or 8 meV in the second, and that gain is counted. One that runs out of steps may have up to 50 meV left. The size correction (after Kumagai and Oba) uses a static permittivity of 4.9 to 10.8 by axis.", "The remaining notes are on the crystal's structure and ground state.", "The gap of a halide in r²SCAN+rVV10 is typically 25 to 35% too narrow, by our tests.", "With spin–orbit coupling a gap in r²SCAN+rVV10 is usually too narrow, so it needn't be nearer the real one than the gap without."], "caution": "Some of these results are doubtful; see the notes after them.", "structure": {"cell": {"a": 10.742, "b": 6.556, "c": 9.73}, "sites": [["Rb", "4c", 0.1695, 0.25, 0.0272], ["I", "4c", 0.1253, 0.25, 0.5443], ["I", "4c", 0.3428, 0.25, 0.3468], ["I", "4c", 0.4228, 0.25, 0.7625]], "relaxed_in": "r²SCAN+rVV10", "starting_structure": "a calculated one from the Materials Project"}, "values": {"stable_charges": null, "transition_levels": null}, "ground_state": {"method": "r²SCAN+rVV10", "program": "our DFT code", "energy_above_hull_meV_per_atom": 0, "magnetic_order": "none"}, "notes_on_the_results": {"notes": ["VASP then ran HSE06 on four of the defect's structures and on the perfect cell, with the atoms held. Those are the states that were stable in r²SCAN or might become so, and the hybrid hasn't tested any other charge. The valence-band top is the perfect cell's highest level, moved by r²SCAN's step from its k-point to the true top, and the gap of 2.6 eV is HSE06's by our DFT code. These values leave out spin–orbit coupling, which narrows the ground state's gap by 0.15 eV.", "Its levels in HSE06 aren't settled, since not every run finished soundly.", "Counting from the valence-band top, the study from r²SCAN+rVV10's energies, in the same gap, has (+1/0) unsettled at 0.16 eV; (0/−1) at 0.78 eV. That study's energy at a charge of 0 isn't plain r²SCAN's, whose self-interaction tends to spread a carrier. The trapped hole's energy is taken from its orbital, as calculated in the same structure without that carrier.", "These further numbers aren't settled. By HSE06's own states, at 0 and −1, (0/−1) lies 0.44 eV above the valence-band top."]}, "run_times": {"this_property": ["Our DFT code, r²SCAN single point, 2 runs (16 atoms): 20 s (16 k-points) and 33 s (60 k-points) on 4 vCPUs (AMD EPYC).", "Our DFT code, r²SCAN single point with band energies, 3 runs (16 atoms, 16 k-points): from 17 s (bands at 27 k-points) to 28 s (bands at 54 k-points) on 16 vCPUs (AMD EPYC), summing to 71 s.", "Our DFT code, r²SCAN single point with band energies (16 atoms, 16 k-points, bands at 4 k-points): 17 s on 4 vCPUs (AMD EPYC).", "Our DFT code, HSE06 single point with band energies (16 atoms, 16 k-points, bands at 3 k-points): 3.0 min on 32 vCPUs (AMD EPYC).", "Our DFT code, r²SCAN single point with band energies (16 atoms, 45 k-points, bands at 4 k-points): 22 s on 4 vCPUs (AMD EPYC).", "Our DFT code, r²SCAN DFPT Γ-point phonons, permittivity and Born charges with their ground state (16 atoms, 24 k-points, further k-points of its own for the field's response): 46 s on 16 vCPUs (AMD EPYC).", "pydefect, finite-size charge corrections, 28 runs: 2 to 4 s each on 4 vCPUs (AMD EPYC), summing to 82 s.", "Its runs, timed or not, include those on the perfect crystal, and the semilocal search for the defect's structures."]}}